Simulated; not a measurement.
{"material": "amorphous Al₀.₈Ca₀.₂O₁.₄ on monolayer WSe₂", "family": "amorphous insulators on monolayer channels", "design": {"channel": "WSe2", "host": "Al", "guest": "Ca", "share": 0.2, "nitrogen": 0}, "what": "one periodic stack of amorphous Al₀.₈Ca₀.₂O₁.₄ and monolayer WSe₂, with two interfaces", "formula": "Al48Ca12W12H8O88Se24", "method": "A stack is periodic, with one perfect trigonal prismatic sheet of 12 formula units between the two faces of a film of the insulator. The film was melted and quenched alone by the learned potential PET-MAD, with every mass set to 25 u, and four hydrogens on each face, which extra anions balance (two H₂O in an oxide). Restraints kept it within 21 Å, the anions apart, and each hydrogen on an anion near its face. That potential, with D3's dispersion, laid the sheet on the film and set the stack's height. Then r²SCAN+rVV10 relaxed its atoms for up to about eight steps at Γ, and r²SCAN at one other k-point lined up the sheet and the film's middle by the potentials at their atoms. The insulator's edges are medians over 6 cells of the glass alone, which PET-MAD quenched and r²SCAN relaxed. They are from PBE0 with 1/ε∞ of exact exchange, in one snapshot of PET-MAD's zero-point and 300 K vibrations. The sheet is cut from the 2H crystal, as r²SCAN+rVV10 relaxes that. Its edges are the free sheet's in HSE06, each moved as spin–orbit coupling moves r²SCAN's. The code is our DFT code, but for the crystal, the spin–orbit shifts and the glass's ε∞, which are VASP's.", "check_against_measurements": {"summary": "This method failed its check, against 20 barriers for holes by photoemission on MoS₂ and WS₂ of one or more layers. A change of insulator was 1.31 eV off (root mean square), where 0.5 was allowed and predicting no change gives 1.28. The values were 1.0 eV off, and the worst, one each of TiO₂ and ZnO, 2.5 eV. Three changes of channel on silica were 0.95 eV off, against 0.57. Six conduction edges by internal photoemission were from 0.4 eV too low to 1.4 eV too high. These figures are from before hydrogen was tethered to the anions in the melt. The channel's gap, which the barrier for electrons subtracts, is unchecked, as are the density, the permittivity and the bonds.", "properties": {}}, "caveats": ["The barriers rest on the dipoles of the film's faces, which the potential and the assumed amount of hydrogen set, and the standard errors leave that out. The potential feels no long-range field, and nothing keeps a film unpolarised. So a stack's barriers are for the film's middle, between faces whose own can differ by 2 eV. An insulator that is grown on a sheet may meet it quite differently, and its screening of the sheet's gap isn't included.", "A stack has a gap if r²SCAN gives it over 0.3 eV at its one k-point. The others are averaged in, and the mean is unsound if they are the majority.", "By our own rule, a cell is partly crystallised if its cations' strongest Bragg peak is over half a perfect crystal's. Glassy ones have 0.15 to 0.4 of it, and some lie between.", "The hybrid's gaps of these glasses can miss those of real films by about 2 eV either way. Silica's is 9.9 eV against a measured 8.9 (Afanas'ev and Stesmans, 2000).", "The quick quench leaves defects in some films, such as molecules of water, or silicon with under four anions."], "this_stack": {"electron_barrier_ev": 2.029, "hole_barrier_ev": 3.197, "r2scan_gap_at_one_k_point_ev": 2.197}, "mean_of_all_stacks": {"electron_barrier_ev": 1.99, "hole_barrier_ev": 3.234, "percent_with_a_gap": 100.0}, "partly_crystallised": false, "strongest_bragg_peak_of_the_cations": 0.199, "closest_pair_across_without_hydrogen": {"atoms": "Se–Al", "angstrom": 2.73}, "hydrogens_on_no_anion": 0, "oxygens_with_two_or_more_hydrogens": 0, "quench_ps": 13.8, "structure_from_learned_potential": {"lattice_angstrom": [[11.424, 0.0, 0.0], [-5.712, 9.894, 0.0], [0.0, 0.0, 24.491]], "sites_fractional": [["W", 0.1526, 0.6538, 0.0699], ["Se", 0.8188, 0.3189, 0.0039], ["Se", 0.819, 0.3202, 0.1391], ["W", 0.3179, 0.9858, 0.0703], ["Se", 0.9854, 0.6523, 0.0019], ["Se", 0.9863, 0.6533, 0.1381], ["W", 0.1514, 0.1535, 0.0701], ["Se", 0.819, 0.8202, 0.0026], ["Se", 0.8193, 0.8192, 0.1375], ["W", 0.3195, 0.486, 0.0699], ["Se", 0.9851, 0.154, 0.0026], ["Se", 0.9861, 0.1536, 0.1392], ["W", 0.4849, 0.8187, 0.0702], ["Se", 0.1518, 0.4857, 0.0023], ["Se", 0.1564, 0.4902, 0.1381], ["W", 0.4849, 0.32, 0.0703], ["Se", 0.1521, 0.9865, 0.002], ["Se", 0.1514, 0.9865, 0.1375], ["W", 0.6517, 0.6515, 0.0702], ["Se", 0.3182, 0.3194, 0.002], ["Se", 0.3188, 0.3195, 0.1378], ["W", 0.8199, 0.9879, 0.0709], ["Se", 0.486, 0.6527, 0.0021], ["Se", 0.4852, 0.6517, 0.1381], ["W", 0.652, 0.1531, 0.0714], ["Se", 0.3194, 0.8199, 0.002], ["Se", 0.3185, 0.8197, 0.1379], ["W", 0.8194, 0.4865, 0.0705], ["Se", 0.485, 0.1529, 0.0036], ["Se", 0.4843, 0.1532, 0.1387], ["W", 0.9863, 0.8193, 0.0699], ["Se", 0.6524, 0.4858, 0.0021], ["Se", 0.652, 0.4847, 0.1375], ["W", 0.9863, 0.3199, 0.0714], ["Se", 0.653, 0.9864, 0.0033], ["Se", 0.6506, 0.9852, 0.1381], ["Ca", 0.9037, 0.7985, 0.4791], ["Ca", 0.9568, 0.4327, 0.3595], ["Al", 0.2997, 0.3224, 0.8336], ["Al", 0.1119, 0.3186, 0.3017], ["O", 0.5487, 0.7056, 0.5168], ["O", 0.1379, 0.2735, 0.4613], ["O", 0.4774, 0.5853, 0.7043], ["O", 0.1237, 0.8388, 0.5529], ["Al", 0.9937, 0.7832, 0.6098], ["O", 0.6184, 0.8431, 0.6178], ["Al", 0.0668, 0.0086, 0.6714], ["Al", 0.8682, 0.2218, 0.7665], ["O", 0.5804, 0.4635, 0.5159], ["O", 0.1149, 0.7132, 0.8616], ["Al", 0.2776, 0.6185, 0.2423], ["O", 0.0827, 0.4511, 0.5448], ["Al", 0.5726, 0.8919, 0.2854], ["Ca", 0.7353, 0.0571, 0.4342], ["O", 0.9255, 0.621, 0.3368], ["O", 0.8694, 0.2672, 0.4727], ["O", 0.8322, 0.4634, 0.5353], ["O", 0.7403, 0.6761, 0.4117], ["Al", 0.8787, 0.775, 0.7449], ["Al", 0.2674, 0.3782, 0.4099], ["O", 0.8486, 0.4782, 0.4254], ["Al", 0.7639, 0.3485, 0.4742], ["Ca", 0.9699, 0.5783, 0.7082], ["Al", 0.6495, 0.4381, 0.2719], ["Al", 0.0277, 0.0543, 0.7994], ["O", 0.4094, 0.3299, 0.6723], ["O", 0.4608, 0.4578, 0.8076], ["O", 0.8198, 0.9351, 0.5224], ["O", 0.9063, 0.106, 0.7972], ["O", 0.3715, 0.958, 0.5564], ["O", 0.1132, 0.0523, 0.5191], ["O", 0.226, 0.8725, 0.3503], ["Al", 0.7471, 0.2286, 0.6536], ["Al", 0.4462, 0.781, 0.4817], ["Al", 0.6928, 0.2266, 0.856], ["O", 0.839, 0.1815, 0.6971], ["O", 0.578, 0.9476, 0.5142], ["O", 0.3192, 0.7816, 0.4389], ["Al", 0.5573, 0.3656, 0.8155], ["O", 0.6182, 0.7806, 0.3237], ["O", 0.9794, 0.4001, 0.7762], ["O", 0.1448, 0.9096, 0.6559], ["O", 0.9966, 0.9301, 0.8474], ["Al", 0.6563, 0.8625, 0.5471], ["O", 0.5982, 0.308, 0.4349], ["O", 0.627, 0.0872, 0.613], ["Al", 0.3663, 0.3905, 0.281], ["Ca", 0.7873, 0.8033, 0.2644], ["O", 0.2795, 0.0172, 0.4597], ["O", 0.1349, 0.084, 0.392], ["O", 0.279, 0.0399, 0.2581], ["O", 0.2759, 0.4792, 0.2703], ["Ca", 0.6606, 0.9253, 0.7879], ["O", 0.3168, 0.6989, 0.5449], ["O", 0.9677, 0.88, 0.3195], ["Al", 0.0395, 0.7916, 0.3512], ["O", 0.7372, 0.0053, 0.262], ["Al", 0.545, 0.0669, 0.5487], ["O", 0.4133, 0.2932, 0.875], ["O", 0.5066, 0.4314, 0.2449], ["O", 0.8364, 0.9464, 0.4011], ["O", 0.0497, 0.7867, 0.4236], ["O", 0.253, 0.6135, 0.7996], ["O", 0.2064, 0.4024, 0.7341], ["Ca", 0.0387, 0.2938, 0.6526], ["Al", 0.2279, 0.8641, 0.4253], ["Al", 0.3529, 0.0098, 0.314], ["O", 0.2287, 0.9275, 0.8117], ["O", 0.7108, 0.7439, 0.7577], ["O", 0.7835, 0.6027, 0.2525], ["O", 0.5619, 0.8186, 0.4228], ["Al", 0.2005, 0.1378, 0.4553], ["O", 0.8882, 0.3841, 0.6342], ["Al", 0.4976, 0.2799, 0.4943], ["O", 0.6961, 0.1593, 0.79], ["Ca", 0.3739, 0.6667, 0.3685], ["O", 0.142, 0.1777, 0.6613], ["O", 0.7541, 0.1846, 0.35], ["O", 0.4219, 0.7609, 0.2592], ["Ca", 0.6956, 0.699, 0.6439], ["O", 0.3687, 0.0404, 0.7201], ["Al", 0.7835, 0.5578, 0.3842], ["Al", 0.6852, 0.7903, 0.3909], ["O", 0.2148, 0.1646, 0.7943], ["O", 0.6203, 0.2251, 0.5199], ["Al", 0.9708, 0.0336, 0.5576], ["O", 0.6349, 0.4622, 0.7471], ["O", 0.391, 0.5407, 0.436], ["O", 0.9359, 0.694, 0.7892], ["O", 0.3525, 0.831, 0.6451], ["O", 0.6282, 0.25, 0.6925], ["O", 0.5613, 0.9677, 0.7167], ["O", 0.6617, 0.4788, 0.6277], ["O", 0.9917, 0.9541, 0.737], ["Al", 0.0221, 0.2945, 0.5042], ["O", 0.3744, 0.3732, 0.3525], ["Al", 0.4885, 0.3182, 0.3827], ["Al", 0.0602, 0.8231, 0.8349], ["O", 0.9559, 0.9321, 0.6149], ["O", 0.131, 0.6197, 0.2575], ["Al", 0.5775, 0.3735, 0.6823], ["Al", 0.9834, 0.0164, 0.3603], ["Al", 0.541, 0.927, 0.6477], ["Al", 0.5482, 0.1136, 0.7423], ["Al", 0.7227, 0.5179, 0.5613], ["Al", 0.3119, 0.0838, 0.7811], ["O", 0.0026, 0.1978, 0.5644], ["O", 0.1595, 0.414, 0.3659], ["Al", 0.2581, 0.5309, 0.5662], ["Al", 0.8462, 0.16, 0.295], ["O", 0.4586, 0.1699, 0.3453], ["O", 0.9802, 0.144, 0.3227], ["O", 0.0704, 0.6494, 0.6135], ["O", 0.8611, 0.2954, 0.8796], ["Al", 0.6128, 0.1818, 0.3181], ["Al", 0.9677, 0.4914, 0.5781], ["Ca", 0.281, 0.2682, 0.5899], ["Al", 0.4743, 0.5345, 0.4965], ["O", 0.836, 0.6931, 0.5673], ["Al", 0.1512, 0.4409, 0.7947], ["O", 0.6389, 0.447, 0.3454], ["O", 0.3754, 0.1815, 0.5442], ["Al", 0.2527, 0.0067, 0.5312], ["O", 0.8908, 0.7158, 0.6787], ["O", 0.2573, 0.483, 0.6357], ["Al", 0.5716, 0.5756, 0.7581], ["O", 0.5065, 0.9998, 0.3052], ["O", 0.6969, 0.3826, 0.8515], ["Al", 0.2462, 0.7888, 0.579], ["O", 0.5694, 0.0821, 0.8876], ["Ca", 0.3145, 0.6496, 0.7086], ["Al", 0.3309, 0.4218, 0.6882], ["Al", 0.2521, 0.7672, 0.8109], ["O", 0.37, 0.2874, 0.4454], ["O", 0.3373, 0.4497, 0.54], ["O", 0.2053, 0.2442, 0.2665], ["Al", 0.2626, 0.8847, 0.691], ["O", 0.1719, 0.3528, 0.8482], ["Ca", 0.9302, 0.5137, 0.8494], ["O", 0.4859, 0.1962, 0.7921], ["O", 0.6721, 0.2986, 0.2662], ["O", 0.4356, 0.8699, 0.8199], ["O", 0.971, 0.3291, 0.2762], ["O", 0.1919, 0.7473, 0.7355], ["H", 0.2156, 0.9653, 0.2363], ["H", 0.8592, 0.6174, 0.2771], ["H", 0.0507, 0.5318, 0.2529], ["H", 0.1967, 0.1556, 0.2708], ["H", 0.4625, 0.9406, 0.8476], ["H", 0.9111, 0.2489, 0.884], ["H", 0.5487, 0.0784, 0.9257], ["H", 0.3922, 0.2133, 0.8954]]}, "structure_after_r2scan": {"lattice_angstrom": [[11.424, 0.0, 0.0], [-5.712, 9.894, 0.0], [0.0, 0.0, 24.491]], "sites_fractional": [["W", 0.1814, 0.7242, 0.0717], ["Se", 0.8488, 0.3911, 0.0039], ["Se", 0.8464, 0.3898, 0.1405], ["W", 0.3479, 0.0562, 0.0706], ["Se", 0.0148, 0.7219, 0.0026], ["Se", 0.014, 0.7234, 0.14], ["W", 0.1796, 0.2227, 0.0698], ["Se", 0.8484, 0.8906, 0.0025], ["Se", 0.8479, 0.8882, 0.1383], ["W", 0.3498, 0.5556, 0.0702], ["Se", 0.0125, 0.2237, 0.0026], ["Se", 0.015, 0.2216, 0.1399], ["W", 0.5136, 0.8889, 0.0711], ["Se", 0.18, 0.5555, 0.0039], ["Se", 0.1863, 0.5582, 0.1393], ["W", 0.5127, 0.3882, 0.0697], ["Se", 0.1809, 0.0555, 0.0018], ["Se", 0.1807, 0.057, 0.1381], ["W", 0.6807, 0.7221, 0.0697], ["Se", 0.3465, 0.3891, 0.0012], ["Se", 0.3471, 0.3872, 0.1378], ["W", 0.8481, 0.057, 0.0714], ["Se", 0.5144, 0.7233, 0.0019], ["Se", 0.5163, 0.7225, 0.1387], ["W", 0.6805, 0.224, 0.0713], ["Se", 0.3466, 0.8882, 0.0027], ["Se", 0.3486, 0.8913, 0.1397], ["W", 0.848, 0.5568, 0.0715], ["Se", 0.5145, 0.2226, 0.0025], ["Se", 0.5129, 0.2233, 0.1393], ["W", 0.0148, 0.8886, 0.0703], ["Se", 0.6816, 0.5556, 0.0018], ["Se", 0.6777, 0.554, 0.1376], ["W", 0.0134, 0.3883, 0.0723], ["Se", 0.6816, 0.0566, 0.0038], ["Se", 0.6802, 0.0573, 0.1393], ["Ca", 0.8982, 0.7887, 0.4785], ["Ca", 0.9537, 0.4223, 0.3497], ["Al", 0.2965, 0.3085, 0.8357], ["Al", 0.0997, 0.2882, 0.2976], ["O", 0.5441, 0.6941, 0.5159], ["O", 0.1348, 0.2622, 0.4604], ["O", 0.4653, 0.5632, 0.7035], ["O", 0.121, 0.8297, 0.5547], ["Al", 0.9889, 0.7749, 0.6105], ["O", 0.6124, 0.8288, 0.6178], ["Al", 0.0684, 0.0033, 0.6725], ["Al", 0.8622, 0.2078, 0.7688], ["O", 0.5763, 0.453, 0.5148], ["O", 0.1062, 0.6953, 0.8609], ["Al", 0.2565, 0.589, 0.247], ["O", 0.0788, 0.4405, 0.5431], ["Al", 0.5591, 0.8668, 0.2858], ["Ca", 0.7347, 0.0408, 0.4338], ["O", 0.9149, 0.6048, 0.3367], ["O", 0.8616, 0.247, 0.4757], ["O", 0.8305, 0.4564, 0.5326], ["O", 0.7317, 0.6551, 0.4136], ["Al", 0.8721, 0.7647, 0.7442], ["Al", 0.2605, 0.3616, 0.4062], ["O", 0.845, 0.4534, 0.4215], ["Al", 0.7607, 0.3328, 0.4734], ["Ca", 0.9653, 0.5706, 0.7089], ["Al", 0.6438, 0.4209, 0.2723], ["Al", 0.0223, 0.0405, 0.8006], ["O", 0.4061, 0.3152, 0.6703], ["O", 0.4562, 0.4452, 0.8084], ["O", 0.8156, 0.9258, 0.5227], ["O", 0.9003, 0.0917, 0.799], ["O", 0.369, 0.9483, 0.5569], ["O", 0.1064, 0.037, 0.5171], ["O", 0.2189, 0.8523, 0.3503], ["Al", 0.7425, 0.2163, 0.6537], ["Al", 0.4428, 0.7711, 0.4824], ["Al", 0.6762, 0.211, 0.8569], ["O", 0.8346, 0.1731, 0.6989], ["O", 0.574, 0.936, 0.5142], ["O", 0.3151, 0.7695, 0.4398], ["Al", 0.5527, 0.3544, 0.8152], ["O", 0.6128, 0.7625, 0.3241], ["O", 0.9729, 0.3846, 0.7814], ["O", 0.14, 0.8976, 0.6584], ["O", 0.9905, 0.9139, 0.8473], ["Al", 0.6518, 0.8501, 0.5473], ["O", 0.5932, 0.2931, 0.434], ["O", 0.624, 0.0739, 0.6132], ["Al", 0.3552, 0.3626, 0.2776], ["Ca", 0.7843, 0.7929, 0.2637], ["O", 0.2738, 0.0027, 0.459], ["O", 0.1308, 0.0736, 0.3911], ["O", 0.2686, 0.0122, 0.2564], ["O", 0.2592, 0.4439, 0.2621], ["Ca", 0.6535, 0.9107, 0.7878], ["O", 0.3131, 0.6884, 0.5454], ["O", 0.9648, 0.8633, 0.3188], ["Al", 0.0322, 0.7726, 0.3515], ["O", 0.7215, 0.9772, 0.2589], ["Al", 0.5428, 0.0565, 0.5488], ["O", 0.4112, 0.2797, 0.8759], ["O", 0.497, 0.3992, 0.243], ["O", 0.8332, 0.924, 0.4024], ["O", 0.0433, 0.7721, 0.4238], ["O", 0.2516, 0.6003, 0.8002], ["O", 0.1955, 0.3882, 0.7343], ["Ca", 0.031, 0.2813, 0.6524], ["Al", 0.2214, 0.8491, 0.4255], ["Al", 0.3455, 0.9894, 0.3133], ["O", 0.2231, 0.9119, 0.8122], ["O", 0.7018, 0.7294, 0.7564], ["O", 0.7736, 0.5873, 0.2523], ["O", 0.5583, 0.8058, 0.4228], ["Al", 0.1969, 0.1252, 0.4545], ["O", 0.882, 0.3686, 0.6313], ["Al", 0.4942, 0.2694, 0.4936], ["O", 0.6888, 0.1434, 0.7918], ["Ca", 0.3705, 0.6594, 0.3699], ["O", 0.1457, 0.1751, 0.6646], ["O", 0.7445, 0.1559, 0.3486], ["O", 0.3979, 0.7302, 0.2685], ["Ca", 0.6833, 0.6793, 0.6439], ["O", 0.3648, 0.0261, 0.7219], ["Al", 0.7751, 0.5365, 0.385], ["Al", 0.6783, 0.7703, 0.3914], ["O", 0.2109, 0.1505, 0.7961], ["O", 0.6161, 0.2157, 0.5209], ["Al", 0.9682, 0.0229, 0.5567], ["O", 0.6277, 0.4485, 0.746], ["O", 0.3853, 0.5242, 0.4333], ["O", 0.9299, 0.6822, 0.7875], ["O", 0.3477, 0.8187, 0.6457], ["O", 0.6239, 0.2369, 0.6927], ["O", 0.5578, 0.9557, 0.7168], ["O", 0.6604, 0.4648, 0.6266], ["O", 0.9862, 0.9443, 0.737], ["Al", 0.0198, 0.2831, 0.5038], ["O", 0.3663, 0.3526, 0.3496], ["Al", 0.4809, 0.3004, 0.3815], ["Al", 0.0535, 0.8066, 0.8343], ["O", 0.9601, 0.9288, 0.6151], ["O", 0.1037, 0.574, 0.2664], ["Al", 0.5732, 0.36, 0.6811], ["Al", 0.9783, 0.9971, 0.3601], ["Al", 0.5357, 0.9135, 0.648], ["Al", 0.5442, 0.1011, 0.7426], ["Al", 0.7195, 0.5078, 0.5599], ["Al", 0.3082, 0.0695, 0.7829], ["O", 0.008, 0.1894, 0.5645], ["O", 0.1495, 0.3887, 0.3607], ["Al", 0.2532, 0.5194, 0.566], ["Al", 0.8329, 0.1317, 0.2925], ["O", 0.4522, 0.1506, 0.3443], ["O", 0.9664, 0.115, 0.3196], ["O", 0.0656, 0.6363, 0.6136], ["O", 0.8384, 0.2686, 0.8856], ["Al", 0.6066, 0.1616, 0.318], ["Al", 0.9635, 0.4805, 0.5765], ["Ca", 0.2721, 0.2576, 0.5872], ["Al", 0.4696, 0.5228, 0.4944], ["O", 0.8309, 0.6842, 0.5675], ["Al", 0.1472, 0.4276, 0.7967], ["O", 0.6303, 0.4316, 0.3451], ["O", 0.3678, 0.1706, 0.5422], ["Al", 0.2491, 0.9948, 0.5307], ["O", 0.8841, 0.7057, 0.6779], ["O", 0.2481, 0.4643, 0.6348], ["Al", 0.5625, 0.56, 0.7572], ["O", 0.4983, 0.9801, 0.3035], ["O", 0.6929, 0.3725, 0.8505], ["Al", 0.2424, 0.7782, 0.5798], ["O", 0.5368, 0.0797, 0.8893], ["Ca", 0.3065, 0.6299, 0.7086], ["Al", 0.3148, 0.3936, 0.6881], ["Al", 0.247, 0.752, 0.8117], ["O", 0.3658, 0.2732, 0.4436], ["O", 0.3347, 0.4414, 0.5389], ["O", 0.1953, 0.2125, 0.2649], ["Al", 0.258, 0.8707, 0.6924], ["O", 0.1698, 0.3404, 0.8498], ["Ca", 0.9226, 0.4937, 0.8527], ["O", 0.483, 0.184, 0.7929], ["O", 0.6752, 0.2861, 0.2689], ["O", 0.4313, 0.8575, 0.8216], ["O", 0.9577, 0.2972, 0.2711], ["O", 0.187, 0.7317, 0.7361], ["H", 0.1948, 0.9331, 0.2403], ["H", 0.8491, 0.6034, 0.2773], ["H", 0.0321, 0.4862, 0.2532], ["H", 0.1889, 0.125, 0.2704], ["H", 0.4536, 0.9311, 0.8476], ["H", 0.8878, 0.2206, 0.8859], ["H", 0.5497, 0.0499, 0.9243], ["H", 0.3968, 0.1991, 0.8944]]}, "definitions": "The barrier for holes is the channel's valence edge less the insulator's, and that for electrons is the insulator's conduction edge less the channel's. By our own rule, the glass's valence edge passes over one filled level for every 20 anions, which in oxides usually puts it 0.2 to 0.7 eV under the highest, and with nitrogen can put it further. Its conduction edge passes over up to as many empty levels that are spread over fewer than ten atoms.", "run_times": ["r²SCAN and HSE06 on the channel in our DFT code, 2 runs (3 to 12 atoms): 24 to 45 s each on 16 vCPUs (AMD EPYC, Intel Xeon).", "melt, quench and vibrations of the glass with PET-MAD, 6 runs (120 atoms): 2,624 to 3,227 s each on 4 vCPUs (AMD EPYC).", "r²SCAN relaxation of the glass in our DFT code, 6 runs (120 atoms): 98 to 275 s each on 16 vCPUs (AMD EPYC).", "levels of the glass in our DFT code, once with HSE06 and twice with dielectric-dependent PBE0, 6 runs (120 atoms): 168 to 495 s each on 16 vCPUs (AMD EPYC, Intel Xeon).", "melt and quench of the film with PET-MAD, 16 runs (156 atoms): 1,001 to 3,223 s each on 4 vCPUs (AMD EPYC, Intel Xeon).", "relaxation of the sheet on the film with PET-MAD and D3, 16 runs (192 atoms): 408 to 915 s each on 4 vCPUs (AMD EPYC, Intel Xeon).", "r²SCAN+rVV10 relaxation of the stack in our DFT code, 16 runs (192 atoms): 63 to 142 s each on 16 vCPUs (AMD EPYC, Intel Xeon)."]}